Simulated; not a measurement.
{"formula": "Ba3Rh2MoO9", "space_group": "P6_3/mmc", "property": "spin–orbit splittings at the band edges", "method": {"name": "r²SCAN with spin–orbit coupling", "program": "dft", "known_error": "In our tests on 11 semiconductors with no atom heavier than tellurium, r²SCAN's split-off energies were typically 5% under the measured ones (in Carrier and Wei, arXiv:cond-mat/0403409), while its gaps are usually too narrow, and its spin splittings have had only one test against measurement (Sakano et al., arXiv:1205.3005)."}, "notes": ["The bands, and so the gap, were made self-consistent with spin–orbit coupling, with no atom moved.", "The crystal has an inversion, which with time reversal keeps every level twofold, so no band's spins are split.", "The remaining notes are on the crystal's structure and ground state.", "In our tests on compounds of Rh, Ir, Pd, Pt or Au with oxygen or a halogen, the gap in r²SCAN was typically 30 to 50% narrower than HSE06's, which may itself be too wide."], "structure": {"cell": {"a": 5.721, "c": 14.302}, "sites": [["Ba", "2b", 0, 0, 0.25], ["Ba", "4f", "1/3", "2/3", 0.0971], ["Rh", "4f", "1/3", "2/3", 0.6561], ["Mo", "2a", 0, 0, 0], ["O", "6h", 0.515, 0.03, 0.25], ["O", "12k", 0.1592, 0.3184, 0.5768]], "relaxed_in": "r²SCAN", "starting_structure": "a guess, made by putting other elements into another crystal's structure, and relaxing or resizing it with learned potentials"}, "values": {"r²SCAN_gap_without_the_coupling_eV": 1.46, "r²SCAN_gap_with_the_coupling_eV": 1.41, "valence_top_at": "M", "conduction_bottom_at": "K", "valence_spin_splitting_meV": 0, "valence_spin_splitting_coefficient_α_eV_Å": 0, "conduction_spin_splitting_meV": 0, "conduction_spin_splitting_coefficient_α_eV_Å": 0}, "ground_state": {"method": "r²SCAN", "program": "dft", "energy_above_hull_meV_per_atom": 0, "magnetic_order": "none"}, "notes_on_the_results": {"notes": ["Without the coupling, the valence edge at M has three levels within 238 meV. With it, the second pair of levels there lies 167 meV lower than the first, and the third 275 meV lower. The closest fit to one threefold level has a split-off energy of 119 meV. That doesn't count as a value, since without the coupling another level lies only 68 meV beyond them, and may be among those pairs.", "Without the coupling, the conduction edge isn't a threefold level that lies clear of the other bands, so it gets no split-off energy."]}, "run_times": {"this_property": ["r²SCAN+SOC single point with band energies (30 atoms, 32 k-points, with a search for the band edges over many further k-points): 23 s on 16 vCPUs (AMD EPYC)."]}}